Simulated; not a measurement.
{"formula": "CsBa2YBr8", "space_group": "P2/m", "property": "Bader charges", "method": {"name": "r²SCAN+rVV10, with Bader's analysis of the density", "program": "our DFT code", "known_error": "In our tests on over 100 crystals, our DFT code's and VASP's mean charges of an element differed by 0.01 e in the median, and by about 0.3 e at most, in perchlorates, where our DFT code's match a calculation with all the electrons."}, "notes": ["A Bader charge is not an oxidation state: in a salt it's usually smaller, and in an alloy it also counts how the atoms share the space.", "Our own script averages the atoms' charges, and gives any maximum of the density on a bond between two like atoms of a non-metal or metalloid to those atoms.", "The remaining notes are on the crystal's structure and ground state.", "The gap of a halide in r²SCAN+rVV10 is typically 25 to 35% too narrow, by our tests."], "caution": "The crystal's structure or ground state is in some doubt; see the notes after the results.", "structure": {"cell": {"a": 7.554, "b": 10.32, "c": 6.026, "beta": 106.23}, "sites": [["Cs", "1a", 0, 0, 0], ["Ba", "2l", 0.5, 0.2501, 0.5], ["Y", "1b", 0, 0.5, 0], ["Br", "2m", 0.2779, 0, 0.5846], ["Br", "2n", 0.2238, 0.5, 0.456], ["Br", "4o", 0.2415, 0.2982, 0.9562]], "relaxed_in": "r²SCAN+rVV10", "starting_structure": "a calculated one from the Alexandria database"}, "values": {"mean_charges_e": {"Cs": 0.84, "Ba": 1.59, "Y": 2.12, "Br": -0.77}, "mean_basin_volumes_Å3": {"Cs": 38.0, "Ba": 29.0, "Y": 15.0, "Br": 40.6}}, "ground_state": {"method": "r²SCAN+rVV10", "program": "our DFT code", "energy_above_hull_meV_per_atom": 93, "magnetic_order": "none"}, "notes_on_the_results": {"notes": ["The basins leave out 3% of the cell, where the density is under 0.001 electrons per bohr³.", "The remaining notes are on the crystal's structure and ground state.", "The crystal's relaxation moved far from the starting structure."]}, "run_times": {"this_property": ["Our DFT code, r²SCAN+rVV10 single point with Bader charges (12 atoms, 80 k-points): 7 s on 16 vCPUs (AMD EPYC)."]}}